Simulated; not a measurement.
{"formula": "BaNiIn", "space_group": "C2/m", "property": "surface energy and work function", "of": {"face": "(2 0 -1)", "termination": "Ba, with In at 2.29 Å beneath it as cut"}, "method": {"name": "r²SCAN on a slab", "program": "dft", "known_error": "In our r²SCAN tests, work functions were 0.2 eV too low on average and up to 0.7 (37 faces of 16 crystals), and five elements' mean surface energies within 21% of measurement; compounds' are untested."}, "notes": ["The slab has no spin, so any moment that Ni would take up at the face is left out.", "The surface stress is rough: in our test on one face of a metal, it went from 0.8 to 1.9 N/m with the mesh and the thickness.", "The cut isn't flat, but goes round some atoms.", "The cut breaks 22.7 Ba–In (3.64 to 3.75 Å) and 5.7 Ba–Ni (3.58 Å) bonds per nm², for the two new faces together.", "The slab is bare and stoichiometric. A learned potential (PET-OMat) chose its cut and starting positions, from which r²SCAN relaxed it. A reconstruction may have been missed, and no other thickness was tried."], "caution": "Some of these results are doubtful; see the notes after them.", "values": {"surface_energy_J_per_m2": 0.74, "work_function_eV": 1.94, "tensile_surface_stress_averaged_over_directions_N_per_m": -0.2, "outer_atoms_move_out_from_slab_middle_A": {"Ba": -0.64}}, "structure": {"cell": {"a": 13.1, "b": 4.31, "c": 6.036, "beta": 99.18}, "sites": [["Ba", "4i", 0.1168, 0, 0.317], ["Ni", "4i", 0.2168, 0, 0.9052], ["In", "4i", 0.3914, 0, 0.1776]], "relaxed_in": "r²SCAN", "starting_structure": "a calculated one from the Alexandria database", "slab": {"atoms": 18, "thickness_A": 14.3, "surface_cell": {"a": 4.31, "b": 8.45, "gamma": 75.2}}}, "ground_state": {"method": "r²SCAN", "program": "dft", "energy_above_hull_meV_per_atom": 70, "magnetic_order": "none"}, "notes_on_the_results": {"notes": ["Relaxing moves Ba atoms by up to 1.1 Å, so the values are of a face that has rearranged, and may no longer end as it was cut.", "Another cut of this face gives 0.77 J/m²."]}, "run_times": {"this_property": ["The learned potential PET-OMat, first guess at the structure, which DFT may not use (6 atoms): 6 s on 4 vCPUs (AMD EPYC).", "The learned potential PET-OMat, screening and relaxations of candidate slabs, 3 runs (at most 112 atoms): from 26 s (1 face) to 77 s (14 faces) on 16 vCPUs, summing to 2.3 min.", "r²SCAN relaxation in a fixed cell, 4 runs (cell with vacuum): from 16 s (12 atoms, 54 k-points, 4 steps) to 48 s (18 atoms, 45 k-points, 5 steps) on 16 vCPUs, summing to 2.1 min.", "r²SCAN single point, 7 runs: from 24 s (12 atoms, 117 k-points, cell with vacuum) to 51 s (18 atoms, 91 k-points, cell with vacuum) on 16 vCPUs (Intel Xeon), summing to 4.5 min.", "Together these used 2.4 vCPU-hours.", "These runs were for 4 cuts of its faces together."]}}